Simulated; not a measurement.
{"formula": "AmP7", "space_group": "P2_1/c", "property": "altermagnetism and spin splitting", "method": {"name": "r²SCAN", "program": "dft", "known_error": "Its classing of a given order agreed with a second analysis for all 137 antiferromagnets in our tests, so it is as sure as the calculated order and structure."}, "notes": ["In the calculated order, spins are opposed in all of the Am–Am pairs at 5.35 Å and in none at 5.54 Å. The real crystal's pattern can be another.", "The values leave out spin–orbit coupling.", "The remaining notes are on the crystal's structure and ground state.", "Nearly all the compounds of Am from which the hull is built are copies of like elements' compounds, so a missing competing phase is likelier than usual.", "A partly filled 5f shell has several states in r²SCAN, and a calculation can end in one that is up to 0.1 eV per atom above the lowest, with another gap and another ranking of the magnetic orders. In our tests against measurement, r²SCAN bound trivalent americium too weakly, by about 0.8 eV for each Am atom, and tetravalent by 0.4. So it can make americium divalent where it really isn't.", "The moments on americium are the spins alone, without the orbital moment. In trivalent americium, the usual kind, the orbital moment cancels the spin, so americium may really have no moment.", "The ground state's band edges weren't searched for again with spin–orbit coupling, so its gap with that may be too wide. The ground state's two gaps alone don't show whether spin–orbit coupling has inverted the bands.", "With spin–orbit coupling a gap in r²SCAN is usually too narrow, unless the bands are inverted, so it needn't be nearer the real one than the gap without.", "r²SCAN can choose the wrong magnetic order, or give one to a crystal that really has none."], "caution": "The crystal's structure or ground state is in some doubt; see the notes after the results.", "values": {"is_altermagnet": false, "largest_spin_moment_within_a_sphere_μB": 6.37, "best_other_order_less_best_altermagnet_meV_per_magnetic_atom": -4.6}, "structure": {"cell": {"a": 10.501, "b": 5.671, "c": 13.062, "beta": 123.69}, "sites": [["Am", "4e", 0.2461, 0.1068, 0.282], ["P", "4e", 0.004, 0.0444, 0.5854], ["P", "4e", 0.0366, 0.2042, 0.8585], ["P", "4e", 0.2129, 0.0561, 0.04], ["P", "4e", 0.2196, 0.7054, 0.9692], ["P", "4e", 0.3621, 0.5955, 0.2795], ["P", "4e", 0.4185, 0.5688, 0.1404], ["P", "4e", 0.42, 0.2244, 0.0623]], "relaxed_in": "r²SCAN", "starting_structure": "a guess, made by putting other elements into another crystal's structure, with its cell estimated from like compounds, by learned potentials and a fit to DFT's volumes"}, "ground_state": {"method": "r²SCAN", "program": "dft", "energy_above_hull_meV_per_atom": 0, "magnetic_order": "antiferromagnetic"}, "notes_on_the_results": {"notes": ["It isn't an altermagnet, since a translation takes one spin's atoms to the other's, which makes the two spins' bands the same at every k-point. Of the orders that were searched, the best altermagnet lies 4.6 meV per Am higher. That compares the best order of each sort on the structure and k-points of the search's rougher runs, and so leaves out what each gains by relaxing.", "The remaining notes are on the crystal's structure and ground state.", "In r²SCAN, a gap as narrow as this crystal's is often half the real one, or less."]}}